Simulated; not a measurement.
{"formula": "AgHgNpCl6", "space_group": "P312", "property": "refractive index and optical absorption", "method": {"name": "r²SCAN+rVV10 by independent particles, moved to HSE06's gap, without excitons, local fields, phonons or spin–orbit coupling", "program": "dft", "known_error": "In our test on PbTe, whose gap spin–orbit coupling nearly closes, this method falsely made it a solar cell of 28% efficiency."}, "notes": ["Spin–orbit coupling, which is left out, splits a partly filled f shell, and may change the gap and this spectrum markedly.", "The onsets share the error of HSE06's gap. We have no test on such magnets, and in our tests on four magnetic dioxides of actinides HSE06 missed the measured gap by 0.3 eV on average.", "The remaining notes are on the crystal's structure and ground state.", "A partly filled 5f shell has several states in r²SCAN, and a calculation can end in one that is up to 0.1 eV per atom above the lowest, with another gap and another ranking of the magnetic orders.", "The ground state's moments on neptunium are the spins alone, without the orbital moments that spin–orbit coupling brings. The real moments on neptunium, and their order, may be quite different, or they may vanish.", "r²SCAN puts the filled 5f levels of neptunium too high and the empty ones too low, so the real gap may be much wider than r²SCAN's, as it was by 1.5 to 2 eV in our tests of three dioxides.", "With spin–orbit coupling a gap in r²SCAN+rVV10 is usually too narrow, so it needn't be nearer the real one than the gap without.", "r²SCAN+rVV10 can choose the wrong magnetic order, or give one to a crystal that really has none."], "caution": "Some of these results are doubtful; see the notes after them.", "structure": {"cell": {"a": 6.633, "c": 6.222}, "sites": [["Ag", "1a", 0, 0, 0], ["Hg", "1d", "1/3", "2/3", 0.5], ["Np", "1e", "2/3", "1/3", 0], ["Cl", "6l", 0.3311, 0.0006, 0.7421]], "relaxed_in": "r²SCAN+rVV10", "starting_structure": "a calculated one from the Alexandria database"}, "values": {"refractive_index_at_long_wavelengths": 2.09, "electronic_permittivity": 4.39, "refractive_index_at_589_nm": 2.56, "refractive_index_at_589_nm_by_polarisation": {"across c": 2.47, "along c": 2.74}, "birefringence_at_long_wavelengths": 0.072, "birefringence_at_589_nm": 0.267, "abbe_number": null, "onset_of_direct_absorption_at_1_per_μm_eV": 1.72, "onset_above_band_gap_eV": 0.21, "onset_of_direct_absorption_at_10_per_μm_eV": 2.16, "direct_absorption_at_589_nm_per_μm": 6.1, "efficiency_of_an_ideal_solar_cell_0.5_μm_thick_by_direct_absorption_percent": 23.1}, "ground_state": {"method": "r²SCAN+rVV10", "program": "dft", "energy_above_hull_meV_per_atom": 84, "magnetic_order": "ferromagnetic", "kind_of_order_is_decided_in_this_method": false}, "notes_on_the_results": {"notes": ["Spin–orbit coupling takes much of r²SCAN+rVV10's gap, so this spectrum, which lacks it, may be far from the real one.", "Every transition is moved up by 1.07 eV, which makes the least direct gap 1.63 eV, as in HSE06. The band gap in HSE06 is 1.51 eV, and without a phonon or the flip of a spin nothing is absorbed between the two.", "The transition across r²SCAN+rVV10's least direct gap, at Γ, is weak: its Kane energy 2|p|²/m is 0.21 eV, as a mean over polarisations (0.00 across c and 0.63 along c). The first transition at that point whose mean Kane energy is 1 eV or more lies 2.82 eV higher.", "Some polarisation reaches 1 per μm at 1.64 eV, and at 1.85 eV all of them do, a spread of 0.21 eV. By axis, it is first reached at 1.85 eV across c and 1.64 eV along c.", "Up to 9 eV, the mean ε₂, smoothed by 0.1 eV, has 5 peaks, of which the lowest in energy and the most prominent are 3.2 at 2.3 eV, 2.3 at 3.7 eV, 2.2 at 4.7 eV and 4.1 at 8.2 eV.", "Light of 589 nm lies above the direct gap, so the index there is the real part of a complex one, which we haven't tested and which can change fast with the wavelength. The mean index doesn't rise from 656 nm to 486, where it is 2.37 and 1.65, so it has no Abbe number.", "Sunlight (AM1.5G) offers 28.7 mA/cm² above the band gap of 1.51 eV, of which a film 500 nm thick on a mirror, with no reflection at its front, absorbs 20.8 by direct transitions. With only the radiative loss of a perfect absorber with that gap, a film's efficiency would be 23.1%. That is as uncertain as the absorption near the edge.", "The shift exceeds the gap that it corrects, so the strength of the absorption near the edge is uncertain. Where that absorption is strong, the index is uncertain too, even at long wavelengths. In a magnet one shift for all transitions is crude, and those within an ion's own shell, which colour many such crystals, are missing. With Np, spin–orbit coupling could lower the edge by anything from almost nothing to about 1.2 eV, and no value from this spectrum is corrected for that. If p, d or f levels of Hg and Np form a band edge, spin–orbit coupling mixes them, which can brighten a weak or forbidden transition, though not one that parity forbids, and can shrink the spread between polarisations. r²SCAN+rVV10 misplaces the f levels of Np, so the transitions from or to them are unreliable.", "The remaining notes are on the crystal's structure and ground state.", "The crystal's relaxation moved far from the starting structure.", "The crystal's strongest bonds, judged by their lengths, formed layers before its relaxation, and now form a three-dimensional network.", "The magnetic order is undecided, since the states that were compared may fill their orbitals differently."]}, "run_times": {"this_property": ["HSE06 single point with band energies, 2 runs (9 atoms, 4×4×4 k-mesh, bands at 3 k-points, spin-polarised): 4.5 to 4.6 min each on 16 vCPUs (Intel Xeon).", "PBEsol+U single point, 3 runs (9 atoms, 12 k-points, spin-polarised): 13 to 64 s each on 4 vCPUs (Intel Xeon), summing to 2.0 min.", "PBEsol+U search for the lowest filling of the orbitals (9 atoms, 12 k-points, spin-polarised, light settings): 52 s on 4 vCPUs (Intel Xeon).", "r²SCAN+rVV10 single point with independent-particle optics (9 atoms, 192 k-points, 56 empty bands, k·p interpolation between the k-points, spin-polarised): 7.7 min on 16 vCPUs (Intel Xeon).", "r²SCAN+rVV10 single point with independent-particle optics (9 atoms, 192 k-points, 1 k-point for the optics, 27 empty bands, spin-polarised): 8.6 min on 4 vCPUs (Intel Xeon).", "Together these used 5.2 vCPU-hours."]}}